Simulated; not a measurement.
{"formula": "C16H15NO", "space_group": "P1", "property": "Bader charges", "method": {"name": "r²SCAN+rVV10, with Bader's analysis of the density", "program": "our DFT code", "known_error": "In our tests on over 100 crystals, our DFT code's and VASP's mean charges of an element differed by 0.01 e in the median, and by about 0.3 e at most, in perchlorates, where our DFT code's match a calculation with all the electrons."}, "notes": ["Sites are numbered by element in the order of the structure's list, and are given only where an element's atoms differ by 0.05 e or more.", "A Bader charge is not an oxidation state: in a salt it's usually smaller, and in an alloy it also counts how the atoms share the space.", "Our own script averages the atoms' charges, and gives any maximum of the density on a bond between two like atoms of a non-metal or metalloid to those atoms.", "The remaining notes are on the crystal's structure and ground state.", "In a crystal of molecules, the gap in r²SCAN+rVV10 was typically 35 to 45% narrower than by G₀W₀ in our tests."], "caution": "The crystal's structure or ground state is in some doubt; see the notes after the results.", "values": {"mean_charges_e": {"C": 0.11, "H": 0.05, "O": -1.25, "N": -1.29}, "charges_of_unlike_sites_e": {"C1": -0.03, "C2": -0.04, "C3": -0.04, "C4": 0.36, "C5": -0.05, "C6": -0.05, "C7": -0.04, "C8": -0.04, "C9": 0.0, "C10": -0.03, "C11": -0.03, "C12": -0.03, "C13": 0.0, "C14": 0.01, "C15": 1.49, "C16": 0.31, "C17": 0.36, "C18": -0.04, "C19": -0.04, "C20": -0.04, "C21": -0.01, "C22": -0.03, "C23": 0.0, "C24": -0.04, "C25": 0.01, "C26": -0.05, "C27": 1.49, "C28": -0.03, "C29": -0.03, "C30": -0.04, "C31": 0.31, "C32": -0.04, "H1": 0.05, "H2": 0.09, "H3": 0.04, "H4": 0.07, "H5": 0.06, "H6": 0.03, "H7": 0.04, "H8": 0.04, "H9": 0.09, "H10": 0.03, "H11": 0.07, "H12": 0.01, "H13": 0.05, "H14": 0.08, "H15": 0.05, "H16": 0.05, "H17": 0.09, "H18": 0.01, "H19": 0.06, "H20": 0.0, "H21": 0.04, "H22": 0.04, "H23": 0.07, "H24": 0.07, "H25": 0.08, "H26": 0.05, "H27": 0.09, "H28": 0.01, "H29": 0.04, "H30": 0.04}, "mean_basin_volumes_Å3": {"C": 10.0, "H": 6.6, "O": 17.9, "N": 12.0}}, "structure": {"cell": {"a": 4.391, "b": 11.469, "c": 12.099, "alpha": 100.86, "beta": 94.56, "gamma": 97.52}, "sites": [["C", "1a", 0, 0, 0], ["C", "1a", 0.0132, 0.3144, 0.9514], ["C", "1a", 0.0258, 0.4962, 0.8786], ["C", "1a", 0.0645, 0.8063, 0.0394], ["C", "1a", 0.1829, 0.2675, 0.8659], ["C", "1a", 0.1942, 0.4491, 0.7925], ["C", "1a", 0.2223, 0.0548, 0.0893], ["C", "1a", 0.2725, 0.3344, 0.7862], ["C", "1a", 0.2887, 0.8607, 0.1288], ["C", "1a", 0.3067, 0.485, 0.4018], ["C", "1a", 0.3252, 0.3629, 0.3791], ["C", "1a", 0.3668, 0.9847, 0.1533], ["C", "1a", 0.3632, 0.9443, 0.7392], ["C", "1a", 0.3739, 0.8763, 0.62], ["C", "1a", 0.4302, 0.7474, 0.6182], ["C", "1a", 0.4595, 0.7433, 0.4153], ["C", "1a", 0.488, 0.5602, 0.4943], ["C", "1a", 0.5229, 0.3155, 0.4482], ["C", "1a", 0.5958, 0.9359, 0.5517], ["C", "1a", 0.6345, 0.8681, 0.4465], ["C", "1a", 0.6851, 0.5129, 0.5646], ["C", "1a", 0.7004, 0.3908, 0.5411], ["C", "1a", 0.699, 0.4199, 0.1431], ["C", "1a", 0.7608, 0.0509, 0.5875], ["C", "1a", 0.7513, 0.4864, 0.0478], ["C", "1a", 0.8332, 0.9153, 0.3767], ["C", "1a", 0.8883, 0.6178, 0.0932], ["C", "1a", 0.9204, 0.8759, 0.9746], ["C", "1a", 0.9335, 0.4288, 0.9581], ["C", "1a", 0.9601, 0.098, 0.5177], ["C", "1a", 0.9412, 0.6201, 0.892], ["C", "1a", 0.9944, 0.031, 0.4123], ["H", "1a", 0.0907, 0.1872, 0.5458], ["H", "1a", 0.0888, 0.6749, 0.847], ["H", "1a", 0.1511, 0.0671, 0.3582], ["H", "1a", 0.1492, 0.5222, 0.3491], ["H", "1a", 0.143, 0.8665, 0.5732], ["H", "1a", 0.182, 0.3046, 0.3075], ["H", "1a", 0.2502, 0.1794, 0.8632], ["H", "1a", 0.2038, 0.8936, 0.7834], ["H", "1a", 0.2695, 0.5031, 0.7323], ["H", "1a", 0.2847, 0.1517, 0.1089], ["H", "1a", 0.2184, 0.7448, 0.3842], ["H", "1a", 0.2857, 0.0302, 0.7365], ["H", "1a", 0.4107, 0.2991, 0.7208], ["H", "1a", 0.4032, 0.8054, 0.1771], ["H", "1a", 0.5456, 0.0263, 0.2215], ["H", "1a", 0.5418, 0.2207, 0.4302], ["H", "1a", 0.5607, 0.6892, 0.3478], ["H", "1a", 0.5905, 0.9607, 0.7878], ["H", "1a", 0.5244, 0.4913, 1.0043], ["H", "1a", 0.5621, 0.3319, 0.1106], ["H", "1a", 0.5766, 0.4701, 0.2061], ["H", "1a", 0.7364, 0.1041, 0.6696], ["H", "1a", 0.7018, 0.6166, 0.856], ["H", "1a", 0.7438, 0.8333, 0.9058], ["H", "1a", 0.8288, 0.5721, 0.6352], ["H", "1a", 0.8579, 0.3548, 0.5948], ["H", "1a", 0.8669, 0.861, 0.2961], ["H", "1a", 0.9178, 0.4073, 0.1855], ["H", "1a", 0.8837, 0.0537, 0.9503], ["H", "1a", 0.9441, 0.262, 1.0134], ["O", "1a", 0.4272, 0.7035, 0.7034], ["O", "1a", 0.9006, 0.6643, 0.1938], ["N", "1a", 0.4723, 0.6851, 0.5142], ["N", "1a", 0.9819, 0.6794, 0.0126]], "relaxed_in": "r²SCAN+rVV10", "starting_structure": "a measured one from the Crystallography Open Database"}, "ground_state": {"method": "r²SCAN+rVV10", "program": "our DFT code", "energy_above_hull_meV_per_atom": 152, "magnetic_order": "none"}, "notes_on_the_results": {"notes": ["The remaining notes are on the crystal's structure and ground state.", "Its volume ends 7% smaller and its cell's a ends 6% shorter than in the measured structure from which it began. The calculation leaves out thermal and zero-point expansion."]}, "run_times": {"this_property": ["Our DFT code, r²SCAN+rVV10 single point with Bader charges (66 atoms, 81 k-points): 49 s on 16 vCPUs (AMD EPYC)."]}}